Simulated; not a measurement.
{"formula": "CaYCuZn", "space_group": "P4mm", "property": "plasma frequency and Fermi velocity", "method": {"name": "r²SCAN", "program": "The DFT code and BoltzTraP2 26.3.1", "known_error": "In our tests on 28 metals, its plasma frequencies missed the measured ones by 13% in the median and were mostly too high, most of all in the magnets Fe and FeSn, at 1.7 and 2.6 times the measured."}, "notes": ["BoltzTraP2 interpolated the bands from 500 irreducible k-points. The sums over the Fermi surface are at 300 K, without spin–orbit coupling. The plasma frequency is Drude's, unscreened. All electrons are taken to have one mean free path λ, which isn't calculated. Correlations that make electrons heavier are left out."], "values": {"plasma_frequency_eV": 3.98, "rms_fermi_velocity_1e5_m_per_s": 4.8, "resistivity_times_mean_free_path_1e-16_ohm_m2": 15.9, "lowest_plasma_frequency_eV": 3.1, "highest_plasma_frequency_eV": 4.36, "resistivity_times_mean_free_path_along_best_axis_1e-16_ohm_m2": 14.0, "resistivity_times_mean_free_path_along_worst_axis_1e-16_ohm_m2": 21.6}, "structure": {"cell": {"a": 3.55, "c": 7.143}, "sites": [["Ca", "1a", 0, 0, 0], ["Y", "1a", 0, 0, 0.4853], ["Cu", "1b", 0.5, 0.5, 0.2748], ["Zn", "1b", 0.5, 0.5, 0.7229]], "relaxed_in": "r²SCAN", "starting_structure": "a calculated one from the Alexandria database"}, "ground_state": {"method": "r²SCAN", "program": "dft", "energy_above_hull_meV_per_atom": 46, "magnetic_order": "none"}, "notes_on_the_results": {"notes": ["The plasma frequency is 4.36 eV in the ab plane and 3.10 along c, with a root mean square of 3.98. On their own k-mesh, these sums have 0.59 states per eV and atom at the Fermi level.", "The resistivity times λ is 14.0 × 10⁻¹⁶ Ω m² in the ab plane and 21.6 along c, with a harmonic mean of 15.9."]}, "run_times": {"this_property": ["r²SCAN single point with band energies, 5 runs (4 atoms, 486 k-points): from 11 s (bands at 90 k-points) to 27 s (bands at 320 k-points) on 4 vCPUs (AMD EPYC), summing to 92 s.", "BoltzTraP2, band interpolation and Boltzmann transport, 3 runs (4 atoms, 4 bands): from 7 s (90 irreducible k-points) to 9 s (500 irreducible k-points) on 4 vCPUs (AMD EPYC), summing to 25 s.", "Together these used 7.8 vCPU-minutes."]}}